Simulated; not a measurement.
{"formula": "Co3Sn2S2", "space_group": "R-3m", "property": "relaxed structure and ground state", "method": {"name": "vdW-DF3-opt2", "program": "VASP 6.6.1", "in_general": "The crystal is relaxed with density functional theory in VASP, a plane-wave PAW code, using vdW-DF3-opt2, a nonlocal van der Waals functional, with spin. DFT starts from a learned potential's guess (PET-MAD or PET-OMat) where that lies near the starting structure, and from the starting structure too where the guess goes far. A few collinear magnetic orders are tried wherever a moment survives, and the relaxation keeps the starting symmetry unless such an order lowers it. All this is at 0 K, for perfectly ordered crystals, without zero-point energy, spin–orbit coupling or a Hubbard U. VASP gives the energies, forces and stresses, and our own optimiser moves the atoms and the cell, with the stress corrected for the finite cutoff.", "caveats": ["This functional's exchange is a GGA's, which makes a magnetic insulator's gap far too narrow, or closes it. In our test rev-vdW-DF2 gave NiCl₂ 1.0 eV, where HSE06 gave 4.2.", "The ground state's runs didn't search the filling of the open d or f shell, so a state of lower energy, perhaps with a gap, may have been missed."]}, "notes": ["This functional's exchange is a GGA's, which makes a magnetic insulator's gap far too narrow, or closes it. In our test rev-vdW-DF2 gave NiCl₂ 1.0 eV, where HSE06 gave 4.2."], "caution": "Some of these results are doubtful; see the notes after them.", "structure": {"cell": {"a": 5.348, "c": 13.06}, "sites": [["Co", "9d", 0.5, 0, 0.5], ["Sn", "3a", 0, 0, 0], ["Sn", "3b", 0, 0, 0.5], ["S", "6c", 0, 0, 0.2817]], "relaxed_in": "vdW-DF3-opt2", "starting_structure": "a measured one from the Crystallography Open Database", "before_relaxation": {"space_group": "R-3m", "cell": {"a": 5.357, "c": 13.127}, "sites": [["Co", "9d", 0.5, 0, 0.5], ["Sn", "3a", 0, 0, 0], ["Sn", "3b", 0, 0, 0.5], ["S", "6c", 0, 0, 0.283]]}}, "values": {"volume_Å3_per_atom": 15.4, "density_g_per_cm3": 7.37, "formation_energy_eV_per_atom": -0.41, "band_gap_eV": 0.0, "magnetic_order": "ferromagnetic", "net_spin_moment_μB_per_formula_unit": 1.0, "largest_atomic_spin_moment_μB": 0.35}, "measured": ["Measured at an unlisted temperature: a = 5.357 Å and c = 13.127 Å (Solid State Sciences 11, 513, 2009; COD 1528948). The relaxed volume is 0.8% smaller. In the measured cell, the relaxed fractional coordinates put every atom within 0.02 Å of its measured place."], "notes_on_the_results": {"notes": ["Relaxed Co₃Sn₂S₂: space group R-3m, 7 atoms in the primitive cell, 15.40 Å³ per atom, 7.37 g/cm³", "Neighbours: Co has 2 S at 2.15 Å (180° apart), 4 Sn at 2.67 Å and 4 Co at 2.67 Å. Sn1 has 6 Co at 2.67 Å and 6 S at 3.16 Å [2 more S at 3.68 Å]. Sn2 has 6 Co at 2.67 Å and 2 S at 2.85 Å. S has 3 Co at 2.15 Å and 4 Sn (1 at 2.85 and 3 at 3.16 Å). The shortest Sn–Sn distance is 3.78 Å.", "Formation energy: −0.410 eV per atom, from ferromagnetic hcp Co (space group P6_3/mmc), white Sn (space group I4_1/amd; vdW-DF3-opt2 puts this form 13 meV per atom lower than grey Sn) and orthorhombic S₈ (space group Fddd).", "Magnetism: ferromagnetic, with a net moment of 1.00 μB per formula unit (μ₀M = 0.108 T). The moments within atomic spheres, whose radii are about 0.4 of each atom's shortest bond and so grow with it, are Co 0.35 μB. DFT often gives a metal weak moments that the real one lacks, so these may not be real.", "This is the lowest state found from eight collinear starts. On the structure relaxed from parallel spins, rougher runs with fewer k-points give the states these energies in meV per Co, by the share of Co–Co pairs that are opposed: parallel, 0; half at 4.63 Å (0.2 μB on Co), +10.8; half at 4.63 Å (0.2 μB on only 2/3 of the Co), +12.9; no moments, +14.1. With the full k-points, and relaxed only where that promised a gain, the best other state lies 10.4 meV per Co higher.", "Band gap (vdW-DF3-opt2): none, so it is a metal. The density of states at the Fermi level, averaged over about 0.1 eV, is 0.34 per eV per atom. Its spin polarisation is 73%, in favour of the majority spin. It is a half-metal: the minority spin has a gap of 0.33 eV, with the Fermi level 0.28 eV above the gap's lower edge. But the average reaches an edge of that gap, so the polarisation isn't a half-metal's 100% in the other spin, and the crystal may only be near one."]}, "run_times": {"this_calculation": ["VASP, vdW-DF3-opt2 single point, 12 runs: from 33 s (7 atoms, 6×6×6 k-mesh, light settings) to 7.2 min (14 atoms, 256 k-points, spin-polarised) on 16 vCPUs, summing to 41 min.", "The learned potential PET-OMat, finite-difference Hessian to precondition DFT's relaxation, 3 runs (7 atoms): 10 to 13 s each on 4 vCPUs (AMD EPYC), summing to 34 s.", "VASP, vdW-DF3-opt2 relaxation, 3 runs (7 atoms, spin-polarised, 3 steps): from 4.2 min (6×6×6 k-mesh) to 7.6 min (8×8×8 k-mesh) on 16 vCPUs (AMD EPYC), summing to 17 min.", "VASP, vdW-DF3-opt2 single point with band energies (7 atoms, 8×8×8 k-mesh, bands at 134 k-points, spin-polarised): 6.8 min on 16 vCPUs (AMD EPYC).", "Together these used 17 vCPU-hours."]}}